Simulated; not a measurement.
{"formula": "KNa2BN2", "space_group": "I4/mmm", "property": "phonon spectrum", "method": {"name": "harmonic phonons by finite displacements in r²SCAN", "program": "The DFT code for the forces and phonopy 4.13 for the interpolation, with our own scripts for the force constants and sums", "known_error": "In our tests of r²SCAN on insulators without moments, the highest optical frequency at Γ, without any longitudinal shift, was typically 1.3% from the measured one (91 crystals) and the entropy at 298 K 1.2% (62), with nine in ten within about 6 and 4%, but one soft polar mode was 30% too low."}, "notes": ["The force constants are from frozen waves at 10 distinct wavevectors, on a superlattice that is at least 11 Å across.", "The LO–TO splitting is from Born charges and ε∞ found by perturbation theory with r²SCAN.", "The optical frequencies at Γ are without the shift of the longitudinal modes.", "The sums over the modes are given whether or not the crystal survives to each temperature, and leave out anharmonicity and thermal expansion.", "An instability between the calculated wavevectors could be missed, as could a weak one to a uniform strain.", "The Debye temperature is that of a Debye spectrum with the same mean frequency, and can lie far from the usual one, which rests on the sound waves.", "The dispersion's lines are in the reciprocal axes of the conventional cell, and run from Γ up to the wave that doubles the primitive cell. A point with * is interpolated, which is least sure for the lowest branches, and can make a real mode imaginary. At ζ = 0 the longitudinal modes have their shift for that direction.", "Wavevectors q are in the reciprocal axes of the conventional cell.", "The remaining notes are on the crystal's structure and ground state.", "The gap in r²SCAN is typically 20 to 30% too narrow, by our tests."], "caution": "Some of these results are doubtful; see the notes after them.", "values": {"has_imaginary_modes": null, "highest_frequency_cm-1": 1767, "optical_frequencies_at_gamma_cm-1": [90, 120, 120, 178, 201, 201, 261, 261, 273, 273, 280, 611, 611, 1048, 1690], "highest_longitudinal_frequency_at_gamma_cm-1": 1766, "frequencies_at_zone_boundary_cm-1": {"q = (0, 0, 1)": [23, 23, 94, 94, 100, 176, 205, 205, 232, 250, 259, 259, 279, 279, 611, 611, 1052, 1767], "q = (1/2, 1/2, 0)": [64, 85, 112, 163, 164, 167, 177, 183, 252, 258, 284, 286, 286, 290, 616, 616, 1044, 1682], "q = (1/2, 0, 1/2)": [66, 107, 116, 130, 143, 151, 198, 217, 222, 243, 262, 267, 301, 308, 608, 613, 1046, 1702]}, "dispersion_cm-1": {"(ζ, 0, 0)": {"ζ = 0": [0, 0, 0, 90, 120, 131, 178, 201, 201, 261, 273, 273, 280, 367, 611, 615, 1048, 1690], "ζ = 1/4*": [34, 67, 88, 112, 129, 138, 184, 189, 241, 258, 263, 269, 274, 353, 610, 614, 1047, 1689], "ζ = 1/2": [68, 107, 109, 128, 135, 156, 203, 220, 220, 243, 262, 267, 295, 312, 608, 613, 1046, 1701], "ζ = 3/4*": [74, 81, 105, 105, 112, 183, 193, 224, 231, 245, 259, 271, 275, 290, 610, 612, 1047, 1738], "ζ = 1": [23, 23, 94, 94, 100, 176, 205, 205, 232, 250, 259, 259, 279, 279, 611, 611, 1052, 1767]}, "(ζ, ζ, 0)": {"ζ = 0": [0, 0, 0, 90, 120, 131, 178, 201, 201, 261, 273, 273, 280, 367, 611, 615, 1048, 1690], "ζ = 1/8*": [16, 52, 81, 88, 115, 144, 183, 209, 210, 260, 266, 268, 280, 361, 612, 613, 1047, 1689], "ζ = 1/4": [49, 87, 92, 115, 129, 181, 189, 206, 229, 251, 258, 267, 281, 345, 612, 613, 1046, 1686], "ζ = 3/8*": [63, 87, 124, 127, 143, 179, 187, 218, 237, 247, 258, 282, 284, 321, 614, 615, 1045, 1683], "ζ = 1/2": [64, 85, 112, 163, 164, 167, 177, 183, 252, 258, 284, 286, 286, 290, 616, 616, 1044, 1682]}, "(0, 0, ζ)": {"ζ = 0": [0, 0, 0, 120, 120, 135, 178, 201, 201, 261, 261, 273, 273, 352, 611, 611, 1048, 1766], "ζ = 1/4*": [5, 5, 47, 116, 116, 140, 177, 202, 202, 260, 260, 274, 274, 343, 611, 611, 1048, 1766], "ζ = 1/2": [12, 12, 82, 108, 108, 158, 177, 204, 204, 259, 259, 276, 276, 320, 611, 611, 1050, 1767], "ζ = 3/4*": [19, 19, 97, 98, 98, 176, 195, 205, 205, 259, 259, 278, 278, 286, 611, 611, 1051, 1767], "ζ = 1": [23, 23, 94, 94, 100, 176, 205, 205, 232, 250, 259, 259, 279, 279, 611, 611, 1052, 1767]}}, "density_of_states": {"bin_width_cm-1": 100, "percent_of_modes": [11, 29, 33, 5, 0, 0, 11, 0, 0, 0, 6, 0, 0, 0, 0, 0, 3, 3]}, "mean_frequency_cm-1": 371, "mean_frequency_by_element_cm-1": {"K": 109, "Na": 207, "B": 773, "N": 464}, "debye_temperature_of_the_mean_frequency_K": 711, "widest_gap_cm-1": 630, "branch_groups": [{"branches": 14, "range_cm-1": [0, 367], "kinetic_energy_percent": {"Na": 43, "N": 30, "K": 21}}, {"branches": 2, "range_cm-1": [608, 616], "kinetic_energy_percent": {"B": 76, "N": 23}}, {"branches": 1, "range_cm-1": [1044, 1052], "kinetic_energy_percent": {"N": 100}}, {"branches": 1, "range_cm-1": [1682, 1767], "kinetic_energy_percent": {"B": 71, "N": 29}}], "zero_point_energy_meV_per_atom": 68.9, "vibrational_free_energy_meV_per_atom": {"50 K": 69, "100 K": 66, "200 K": 53, "298 K": 32, "600 K": -69, "1000 K": -258}, "vibrational_entropy_J_per_K_mol_atoms": {"50 K": 2.1, "100 K": 7.3, "200 K": 17.1, "298 K": 24.4, "600 K": 39.2, "1000 K": 51.1}, "isochoric_heat_capacity_J_per_K_mol_atoms": {"50 K": 4.4, "100 K": 10.9, "200 K": 17.0, "298 K": 19.5, "600 K": 22.6, "1000 K": 23.9}, "isochoric_specific_heat_at_298_K_J_per_g_K": 0.946, "mean_on_site_force_constant_N_per_m": {"K": 34, "Na": 64, "B": 570, "N": 323}, "rms_displacement_along_one_axis_at_298_K_Å": null, "rms_displacement_along_one_axis_at_0_K_Å": null, "rms_displacement_by_axis_at_298_K_Å": null}, "structure": {"cell": {"a": 4.206, "c": 10.272}, "sites": [["K", "2a", 0, 0, 0], ["Na", "4d", 0, 0.5, 0.25], ["B", "2b", 0, 0, 0.5], ["N", "4e", 0, 0, 0.3691]], "relaxed_in": "r²SCAN", "starting_structure": "a calculated one from the Materials Project"}, "ground_state": {"method": "r²SCAN", "program": "dft", "energy_above_hull_meV_per_atom": 0, "magnetic_order": "none"}, "notes_on_the_results": {"notes": ["The zone's boundary is listed only where a wave doubles the cell. The softest mode there has 55% of its kinetic energy on Na and 45% on N, and moves the atoms mostly perpendicular to c. N moves furthest.", "A mode at Γ or on the zone's boundary is too soft, beside the calculation's noise, to be sure of its frequency or that it's real, so the displacements are unsettled and may be far off, and the sums at 50 to 200 K are less sure than the rest."]}, "run_times": {"this_property": ["r²SCAN single point, 22 runs: from 10 s (6 atoms, 256 k-points) to 34 s (12 atoms, 128 k-points) on 4 vCPUs (AMD EPYC), summing to 8.0 min.", "r²SCAN single point, 21 runs (24 atoms, 64 k-points): 15 to 35 s each on 16 vCPUs (AMD EPYC), summing to 7.4 min.", "r²SCAN DFPT permittivity and Born charges with their ground state (6 atoms, 200 k-points, further k-points of its own for the field's response): 12 s on 4 vCPUs (AMD EPYC).", "phonopy, phonon spectrum and thermal properties from given force constants (6 atoms): 3 s on 4 vCPUs (AMD EPYC).", "phonopy, phonon density of states from given force constants (6 atoms): 2 s on 4 vCPUs (AMD EPYC).", "phonopy, phonon dispersion from given force constants (6 atoms): 2 s on 4 vCPUs (AMD EPYC).", "Together these used 2.5 vCPU-hours."]}}